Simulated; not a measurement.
{"formula": "C14H16O2", "space_group": "P-1", "property": "Bader charges", "method": {"name": "r²SCAN+rVV10, with Bader's analysis of the density", "program": "our DFT code", "known_error": "In our tests on over 100 crystals, our DFT code's and VASP's mean charges of an element differed by 0.01 e in the median, and by about 0.3 e at most, in perchlorates, where our DFT code's match a calculation with all the electrons."}, "notes": ["Sites are numbered by element in the order of the structure's list, and are given only where an element's atoms differ by 0.05 e or more.", "A Bader charge is not an oxidation state: in a salt it's usually smaller, and in an alloy it also counts how the atoms share the space.", "Our own script averages the atoms' charges, and gives any maximum of the density on a bond between two like atoms of a non-metal or metalloid to those atoms.", "The remaining notes are on the crystal's structure and ground state.", "In a crystal of molecules, the gap in r²SCAN+rVV10 was typically 35 to 45% narrower than by G₀W₀ in our tests."], "structure": {"cell": {"a": 6.556, "b": 7.513, "c": 11.771, "alpha": 95.19, "beta": 98.52, "gamma": 116.26}, "sites": [["C", "2i", 0.0104, 0.1873, 0.3793], ["C", "2i", 0.023, 0.9841, 0.7159], ["C", "2i", 0.0345, 0.1834, 0.1042], ["C", "2i", 0.0443, 0.5153, 0.6628], ["C", "2i", 0.1189, 0.4804, 0.7836], ["C", "2i", 0.1382, 0.9524, 0.8302], ["C", "2i", 0.1768, 0.7463, 0.6645], ["C", "2i", 0.2093, 0.536, 0.3694], ["C", "2i", 0.2356, 0.3758, 0.3928], ["C", "2i", 0.2296, 0.7073, 0.9839], ["C", "2i", 0.2661, 0.6854, 0.8636], ["C", "2i", 0.2841, 0.8509, 0.7942], ["C", "2i", 0.3731, 0.5552, 0.8282], ["C", "2i", 0.3955, 0.7419, 0.369], ["H", "2i", -0.0079, 0.1334, 0.4628], ["H", "2i", -0.002, 0.3573, 0.8187], ["H", "2i", 0.0856, 0.4298, 0.5973], ["H", "2i", 0.1401, 0.1183, 0.0744], ["H", "2i", 0.1411, 0.0135, 0.2784], ["H", "2i", 0.1391, 0.1304, 0.6968], ["H", "2i", 0.1487, 0.3331, 0.1555], ["H", "2i", 0.2495, 0.0969, 0.8884], ["H", "2i", 0.3096, 0.7845, 0.6121], ["H", "2i", 0.3627, 0.8577, 0.4142], ["H", "2i", 0.4029, 0.3776, 0.4175], ["H", "2i", 0.3997, 0.7677, 0.2791], ["H", "2i", 0.4269, 0.4843, 0.8942], ["H", "2i", 0.4658, 0.9641, 0.8056], ["H", "2i", 0.4864, 0.6061, 0.7669], ["H", "2i", 0.433, 0.2373, 0.5897], ["O", "2i", 0.0906, 0.7921, 1.0008], ["O", "2i", 0.3128, 0.6569, 0.0664]], "relaxed_in": "r²SCAN+rVV10", "starting_structure": "a measured one from the Crystallography Open Database"}, "values": {"mean_charges_e": {"C": 0.13, "H": 0.03, "O": -1.19}, "charges_of_unlike_sites_e": {"C1": 0.04, "C2": 0.0, "C3": 0.41, "C4": 0.04, "C5": -0.06, "C6": 0.03, "C7": 0.01, "C8": -0.05, "C9": -0.09, "C10": 1.61, "C11": -0.06, "C12": 0.03, "C13": -0.07, "C14": -0.03, "H1": -0.01, "H2": 0.09, "H3": 0.02, "H4": 0.06, "H5": 0.0, "H6": 0.01, "H7": 0.06, "H8": 0.03, "H9": 0.0, "H10": 0.01, "H11": 0.03, "H12": 0.07, "H13": 0.1, "H14": 0.02, "H15": 0.04, "H16": 0.01, "O1": -1.14, "O2": -1.24}, "mean_basin_volumes_Å3": {"C": 8.2, "H": 6.6, "O": 15.6}}, "ground_state": {"method": "r²SCAN+rVV10", "program": "our DFT code", "energy_above_hull_meV_per_atom": 165, "magnetic_order": "none"}, "notes_on_the_results": {"notes": ["The remaining notes are on the crystal's structure and ground state.", "Its volume ends 7% smaller than in the measured structure from which it began. The calculation leaves out thermal and zero-point expansion."]}, "run_times": {"this_property": ["Our DFT code, r²SCAN+rVV10 single point with Bader charges (64 atoms, 90 k-points): 43 s on 16 vCPUs (Intel Xeon)."]}}